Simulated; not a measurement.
{"formula": "Ba4LuMn3O12", "space_group": "R-3m", "property": "magnetic ordering temperature, exchange couplings and magnons", "method": {"name": "r²SCAN linear response, with a classical Monte Carlo", "program": "The DFT code and UppASD 6.0.2"}, "notes": ["These values belong to the calculated collinear order, which may well not be the real one, and another order would have others.", "The spins are turned slightly, with all the electrons free to relax, and the energy is mapped on E = −Σ J e·e over pairs of unit vectors, so a positive J favours parallel spins.", "In a ferrimagnet the Curie–Weiss temperature describes only the susceptibility far above the transition, and says little about the transition itself.", "The response leaves out the U with which the crystal was relaxed.", "The Curie–Weiss temperature is much rougher than an ordering temperature, and can have the wrong sign where couplings compete.", "A coupling's neighbours are the number of such pairs that an atom of its first site has, on average.", "An element's sites are numbered as they come in the structure.", "The remaining notes are on the crystal's structure and ground state.", "r²SCAN+U can choose the wrong magnetic order, or give one to a crystal that really has none."], "caution": "Some of these results are doubtful; see the notes after them.", "structure": {"cell": {"a": 5.785, "c": 28.282}, "sites": [["Ba", "6c", 0, 0, 0.1297], ["Ba", "6c", 0, 0, 0.2845], ["Lu", "3a", 0, 0, 0], ["Mn", "3b", 0, 0, 0.5], ["Mn", "6c", 0, 0, 0.4107], ["O", "18h", 0.1463, 0.8537, 0.4575], ["O", "18h", 0.157, 0.843, 0.6229]], "relaxed_in": "r²SCAN+U (U = 1.7 eV on Mn)", "starting_structure": "a guess, made by putting other elements into another crystal's structure, and relaxing or resizing it with learned potentials"}, "values": {"curie_temperature_K": 48, "mean_field_temperature_K": 98, "curie_weiss_temperature_K": -16, "model_keeps_the_order": true, "magnon_bandwidth_meV": 35, "spin_wave_stiffness_meV_Å2": 113, "exchange_stiffness_pJ_per_m": 0.34, "mean_spins_with_what_they_induce_μB": {"Mn1": 2.93, "Mn2": 2.49}, "chief_couplings": [{"pair": "Mn1–Mn2", "distance_Å": 2.53, "neighbours": 2, "spins": "opposed", "J_meV": -11.4}, {"pair": "Mn1–Mn2", "distance_Å": 6.31, "neighbours": 12, "spins": "opposed", "J_meV": 0.26}, {"pair": "Mn2–Mn2", "distance_Å": 5.05, "neighbours": 1, "spins": "parallel", "J_meV": -3.8}, {"pair": "Mn2–Mn2", "distance_Å": 5.5, "neighbours": 3, "spins": "parallel", "J_meV": 6.2}, {"pair": "Mn2–Mn2", "distance_Å": 7.99, "neighbours": 3, "spins": "parallel", "J_meV": -0.6}, {"pair": "Mn1–Mn1", "distance_Å": 5.78, "neighbours": 6, "spins": "parallel", "J_meV": 0.6}]}, "ground_state": {"method": "r²SCAN+U", "program": "dft", "energy_above_hull_meV_per_atom": 1, "magnetic_order": "ferrimagnetic", "kind_of_order_is_decided_in_this_method": false}, "notes_on_the_results": {"notes": ["An oxide or a halide without a gap is often a false metal, whose couplings can be far from the real crystal's.", "In this calculation it is a metal.", "All of one atom's couplings add up to: Mn1 +26.4, Mn2 +24.7 meV. In such a sum each counts as positive where it favours this order. The model fades them out between 12 and 24 Å, and each sum is of the faded ones, though the chief couplings are given whole. In the model, parallel spins lie 14 meV per spin above this order, with the structure held.", "In the model this order is stable against every small turn, so no spiral, canting or other order lies lower.", "The magnons are from linear spin-wave theory without anisotropy. Their stiffness is the geometric mean of three principal values that run from 69 to 300 meV Å². The higher magnons would be broadened by the electrons' spin flips.", "The response is on a k-mesh of 392 points, with a smearing of 0.1 eV.", "A metal's distant couplings converge slowly. In our test on 142 metals of up to 16 atoms, by the force theorem, a k-mesh 1.5 times as fine, with the couplings faded out by 36 Å, changed the mean-field temperature by a median 1%. It changed those stiffnesses and magnon speeds that we would give as values by a median 3%, and one in ten by over 14%, and it reversed the order's stability against small turns in 9 of the metals.", "The remaining notes are on the crystal's structure and ground state.", "The magnetic order is undecided, since the lowest states are too close to rank with confidence.", "The ground state's Fermi level lies about 0.3 eV below a gap of about 2.4 eV, with 1 hole between them for every 20 atoms. A functional without exact exchange, or a high symmetry, can spread out a carrier that the real crystal traps.", "The crystal comes out as a metal with its U, which suits insulators: a U favours moments, and an order of charges or orbitals that would open a gap can be missed."]}, "run_times": {"this_property": ["r²SCAN single point (20 atoms, 64 k-points, spin-polarised, light settings): 43 s on 4 vCPUs (Intel Xeon).", "r²SCAN single point with exchange couplings (20 atoms, 392 k-points, spin-polarised): 8.4 min on 8 vCPUs (Intel Xeon).", "UppASD, classical Heisenberg Monte Carlo temperature scan with the model's ground state and spin waves (3 spins and 958 couplings per cell, supercells of some thousands of spins): 3.2 min on 2 vCPUs (AMD EPYC).", "Together these used 76 vCPU-minutes."]}}